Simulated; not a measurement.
{"formula": "CdSnAs2", "space_group": "I-42d", "property": "the elastic constants, and the bulk, shear and Young's moduli", "method": {"name": "small strains, starting from the crystal as relaxed in r²SCAN+D4", "program": "our DFT code", "run_in": "r²SCAN+D4", "as_run": ["Our DFT code strained the relaxed crystal, in r²SCAN+D4."], "in_general": "The cell is strained slightly along each independent direction, its atoms are relaxed, and the elastic constants are read from the stresses, in the ground state's own method and magnetic order. The moduli are Hill's means for a dense polycrystal at 0 K. They say how a perfect crystal gives at first, and nothing of when it yields or breaks. Our DFT code, VASP or ABINIT gives the forces and stresses, and our own scripts fit the constants to them. Outside our DFT code they also relax the atoms, and they correct VASP's stress for its cutoff."}, "notes": ["Our DFT code strained the relaxed crystal, in r²SCAN+D4."], "structure": {"cell": {"a": 6.12, "c": 11.978}, "sites": [["Cd", "4a", 0, 0, 0], ["Sn", "4b", 0, 0, 0.5], ["As", "8d", 0.2541, 0.25, 0.125]], "relaxed_in": "r²SCAN+D4", "starting_structure": "a calculated one from the Materials Project"}, "values": {"bulk_modulus_in_GPa": 57, "shear_modulus_in_GPa": 26, "Young's_modulus_in_GPa": 67}, "notes_on_the_results": {"notes": ["Elastic constants in GPa (atoms relaxed under strains of about 2%, x along a and y in the plane of a and b): C₁₁ = 79.3, C₁₂ = 45.8, C₁₃ = 46.4, C₃₃ = 77.0, C₄₄ = 35.6, C₆₆ = 34.4.", "A polycrystal, by Hill's mean: bulk modulus 57.0 GPa, shear modulus 25.7 GPa, Young's modulus 67.1 GPa, Poisson's ratio 0.30.", "A scan of these strained cells with the program dftd4 found no sharp step in D4."]}, "run_times": {"this_calculation": ["Our DFT code, r²SCAN+D4 relaxation in a fixed cell for the elastic constants, 5 runs (8 atoms, 11×11×11 k-mesh): from 57 s (3 steps) to 4.8 min (5 steps) on 16 vCPUs, summing to 13 min.", "dftd4, D4 dispersion coefficients under strain (8 atoms): 1 s on 4 vCPUs (Intel Xeon).", "Together these used 3.5 vCPU-hours."]}}